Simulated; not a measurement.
{"formula": "Ti3Zn3N", "space_group": "Fd-3m", "property": "phonon spectrum", "method": {"name": "harmonic phonons by finite displacements in r²SCAN", "program": "The DFT code for the forces and phonopy 4.13 for the interpolation, with our own scripts for the force constants and sums", "known_error": "In our tests on crystals that r²SCAN makes magnetic metals, the highest optical frequency at Γ, without any longitudinal shift, was typically 4% from the measured one and at worst 19% (12 crystals), but it gave a stable ferromagnet (hcp Co) a large imaginary mode in two programs."}, "notes": ["The force constants are from frozen waves at 4 distinct wavevectors, on a superlattice that is at least 16 Å across.", "Its magnetic state has less symmetry than its space group, as has any distortion that comes with it, which can split modes, and where it makes two kinds of one named point, the softer is listed.", "The electrons are smeared by 0.15 eV, which weakens any anomaly that comes from the Fermi surface.", "The sums over the modes are given whether or not the crystal survives to each temperature, and leave out anharmonicity, thermal expansion, the electrons' part and the spins' part.", "The k-points can move a metal's low modes far: in our tests a denser mesh raised one by half in one metal, and made a large imaginary one real in another.", "The spectrum is that of this magnetic state, and weak moments that the real metal lacks could hide an instability.", "An instability that the Fermi surface causes between the calculated wavevectors could be missed, as could a weak one to a uniform strain.", "The Debye temperature is that of a Debye spectrum with the same mean frequency, and can lie far from the usual one, which rests on the sound waves.", "The dispersion's lines are in the reciprocal axes of the conventional cell, and run from Γ up to the wave that doubles the primitive cell. A point with * is interpolated, which is least sure for the lowest branches, and can make a real mode imaginary. The moments make some equivalent directions unlike. Each line is only one of those, and its indices don't say which."], "caution": "The crystal's structure or ground state is in some doubt; see the notes after the results.", "values": {"has_imaginary_modes": false, "highest_frequency_cm-1": 546, "optical_frequencies_at_gamma_cm-1": [93, 93, 93, 101, 101, 130, 130, 130, 137, 137, 147, 147, 147, 154, 155, 156, 156, 158, 158, 162, 162, 176, 182, 182, 182, 184, 184, 192, 192, 192, 194, 194, 195, 197, 197, 197, 201, 204, 204, 213, 215, 215, 215, 230, 230, 249, 250, 250, 255, 255, 256, 261, 265, 268, 268, 269, 273, 274, 274, 274, 274, 274, 275, 277, 277, 279, 307, 307, 307, 489, 490, 490, 510, 517, 517, 525, 525, 534, 534, 534, 546], "frequencies_at_zone_boundary_cm-1": {"L": [85, 85, 90, 90, 93, 97, 97, 121, 121, 123, 126, 128, 132, 136, 144, 145, 146, 146, 149, 156, 157, 157, 166, 166, 177, 178, 179, 184, 185, 187, 188, 192, 192, 196, 199, 200, 200, 202, 204, 204, 206, 207, 208, 209, 214, 216, 217, 217, 243, 245, 249, 249, 253, 255, 257, 258, 259, 260, 261, 268, 271, 272, 272, 273, 274, 274, 279, 279, 291, 304, 315, 316, 489, 499, 501, 508, 508, 511, 518, 518, 532, 533, 535, 536], "X": [87, 88, 94, 95, 98, 98, 106, 106, 111, 111, 139, 139, 140, 140, 140, 141, 152, 152, 162, 163, 168, 168, 169, 170, 170, 171, 176, 176, 180, 181, 182, 183, 194, 194, 199, 199, 200, 200, 203, 203, 206, 206, 210, 210, 210, 210, 220, 220, 243, 244, 245, 246, 251, 251, 258, 259, 266, 267, 268, 268, 271, 271, 278, 278, 278, 279, 281, 281, 281, 281, 321, 322, 496, 497, 505, 507, 509, 510, 520, 520, 530, 531, 533, 535]}, "dispersion_cm-1": {"(ζ, 0, 0)": {"ζ = 0": [0, 0, 0, 93, 93, 93, 101, 101, 130, 130, 130, 137, 137, 147, 147, 147, 154, 155, 156, 156, 158, 158, 162, 162, 176, 181, 181, 182, 184, 184, 192, 192, 192, 194, 194, 195, 197, 197, 197, 201, 204, 204, 213, 215, 215, 215, 230, 230, 249, 250, 250, 255, 255, 256, 261, 265, 268, 268, 269, 273, 274, 274, 274, 274, 275, 275, 277, 277, 279, 307, 307, 307, 489, 490, 490, 510, 517, 517, 525, 525, 534, 534, 534, 546], "ζ = 1/2*": [53, 54, 90, 95, 97, 97, 99, 100, 121, 121, 134, 136, 140, 142, 142, 143, 149, 149, 156, 157, 157, 165, 166, 167, 178, 178, 178, 178, 179, 182, 182, 195, 195, 195, 198, 198, 199, 200, 204, 206, 206, 207, 208, 212, 212, 219, 221, 221, 245, 246, 250, 251, 254, 255, 258, 259, 263, 265, 266, 268, 270, 272, 272, 274, 274, 275, 282, 282, 283, 300, 314, 315, 492, 492, 496, 509, 513, 517, 520, 523, 531, 533, 533, 540], "ζ = 1": [87, 88, 94, 95, 98, 98, 106, 106, 111, 111, 139, 139, 140, 140, 140, 141, 152, 152, 162, 163, 168, 168, 169, 170, 170, 171, 176, 176, 180, 181, 182, 183, 194, 194, 199, 199, 200, 200, 203, 203, 206, 206, 210, 210, 210, 210, 220, 220, 243, 244, 245, 246, 251, 251, 258, 259, 266, 267, 268, 268, 271, 271, 278, 278, 278, 279, 281, 281, 281, 281, 321, 322, 496, 497, 505, 507, 509, 510, 520, 520, 530, 531, 533, 535]}, "(ζ, ζ, 0)": {"ζ = 0": [0, 0, 0, 93, 93, 93, 101, 101, 130, 130, 130, 137, 137, 147, 147, 147, 154, 155, 156, 156, 158, 158, 162, 162, 176, 181, 181, 182, 184, 184, 192, 192, 192, 194, 194, 195, 197, 197, 197, 201, 204, 204, 213, 215, 215, 215, 230, 230, 249, 250, 250, 255, 255, 256, 261, 265, 268, 268, 269, 273, 274, 274, 274, 274, 275, 275, 277, 277, 279, 307, 307, 307, 489, 490, 490, 510, 517, 517, 525, 525, 534, 534, 534, 546], "ζ = 1/2*": [72, 76, 93, 96, 99, 100, 102, 113, 114, 115, 127, 132, 137, 144, 144, 146, 147, 147, 153, 155, 160, 161, 166, 167, 174, 175, 177, 183, 184, 188, 189, 192, 193, 196, 196, 197, 198, 199, 202, 206, 206, 208, 210, 214, 214, 214, 217, 217, 242, 244, 247, 248, 254, 256, 257, 260, 262, 263, 265, 265, 270, 271, 272, 272, 275, 277, 278, 282, 287, 299, 315, 319, 492, 494, 502, 506, 511, 514, 518, 520, 530, 533, 535, 537], "ζ = 1": [87, 88, 94, 95, 98, 98, 106, 106, 111, 111, 139, 139, 140, 140, 140, 141, 152, 152, 162, 163, 168, 168, 169, 170, 170, 171, 176, 176, 180, 181, 182, 183, 194, 194, 199, 199, 200, 200, 203, 203, 206, 206, 210, 210, 210, 210, 220, 220, 243, 244, 245, 246, 251, 251, 258, 259, 266, 267, 268, 268, 271, 271, 278, 278, 278, 279, 281, 281, 281, 281, 321, 322, 496, 497, 505, 507, 509, 510, 520, 520, 530, 531, 533, 535]}, "(ζ, ζ, ζ)": {"ζ = 0": [0, 0, 0, 93, 93, 93, 101, 101, 130, 130, 130, 137, 137, 147, 147, 147, 154, 155, 156, 156, 158, 158, 162, 162, 176, 181, 181, 182, 184, 184, 192, 192, 192, 194, 194, 195, 197, 197, 197, 201, 204, 204, 213, 215, 215, 215, 230, 230, 249, 250, 250, 255, 255, 256, 261, 265, 268, 268, 269, 273, 274, 274, 274, 274, 275, 275, 277, 277, 279, 307, 307, 307, 489, 490, 490, 510, 517, 517, 525, 525, 534, 534, 534, 546], "ζ = 1/4*": [48, 49, 79, 93, 96, 97, 99, 99, 123, 123, 135, 137, 139, 141, 144, 145, 148, 148, 152, 159, 159, 159, 164, 164, 176, 177, 177, 184, 184, 184, 190, 190, 191, 193, 199, 200, 200, 201, 202, 203, 205, 205, 210, 213, 215, 216, 224, 224, 246, 247, 251, 252, 253, 254, 260, 262, 263, 264, 264, 267, 272, 272, 272, 274, 274, 275, 279, 280, 286, 306, 311, 311, 489, 493, 493, 509, 515, 516, 522, 522, 531, 534, 534, 541], "ζ = 1/2": [85, 85, 90, 90, 93, 97, 97, 121, 121, 123, 126, 128, 132, 136, 144, 145, 146, 146, 149, 156, 157, 157, 166, 166, 177, 178, 179, 184, 185, 187, 188, 192, 192, 196, 199, 200, 200, 202, 204, 204, 206, 207, 208, 209, 214, 216, 217, 217, 243, 245, 249, 249, 253, 255, 257, 258, 259, 260, 261, 268, 271, 272, 272, 273, 274, 274, 279, 279, 291, 304, 315, 316, 489, 499, 501, 508, 508, 511, 518, 518, 532, 533, 535, 536]}}, "density_of_states": {"bin_width_cm-1": 40, "percent_of_modes": [0, 1, 10, 13, 19, 13, 23, 6, 1, 0, 0, 0, 9, 6]}, "mean_frequency_cm-1": 244, "mean_frequency_by_element_cm-1": {"Ti": 231, "Zn": 175, "N": 489}, "debye_temperature_of_the_mean_frequency_K": 468, "widest_gap_cm-1": 166, "branch_groups": [{"branches": 48, "range_cm-1": [0, 230], "kinetic_energy_percent": {"Zn": 63, "Ti": 36}}, {"branches": 24, "range_cm-1": [240, 322], "kinetic_energy_percent": {"Ti": 74, "Zn": 24}}, {"branches": 12, "range_cm-1": [488, 546], "kinetic_energy_percent": {"N": 91}}], "zero_point_energy_meV_per_atom": 45.4, "vibrational_free_energy_meV_per_atom": {"50 K": 45, "100 K": 43, "200 K": 31, "298 K": 9, "600 K": -99, "1000 K": -300}, "vibrational_entropy_J_per_K_mol_atoms": {"50 K": 1.3, "100 K": 6.4, "200 K": 17.3, "298 K": 25.5, "600 K": 41.7, "1000 K": 54.2}, "isochoric_heat_capacity_J_per_K_mol_atoms": {"50 K": 3.7, "100 K": 11.6, "200 K": 19.2, "298 K": 21.9, "600 K": 24.1, "1000 K": 24.6}, "isochoric_specific_heat_at_298_K_J_per_g_K": 0.433, "mean_on_site_force_constant_N_per_m": {"Ti": 166, "Zn": 131, "N": 204}, "rms_displacement_along_one_axis_at_298_K_Å": {"Ti": 0.066, "Zn": 0.075, "N": 0.066}, "rms_displacement_along_one_axis_at_0_K_Å": {"Ti": 0.041, "Zn": 0.041, "N": 0.052}}, "structure": {"origin_choice": 2, "cell": {"a": 11.4}, "sites": [["Ti", "48f", 0.4445, 0.125, 0.125], ["Zn", "16c", 0, 0, 0], ["Zn", "32e", 0.2089, 0.2089, 0.2089], ["N", "16d", 0.5, 0.5, 0.5]], "relaxed_in": "r²SCAN", "starting_structure": "a calculated one from the Materials Project"}, "ground_state": {"method": "r²SCAN", "program": "dft", "energy_above_hull_meV_per_atom": 0, "magnetic_order": "antiferromagnetic", "kind_of_order_is_decided_in_this_method": false}, "notes_on_the_results": {"notes": ["The zone's boundary is listed only where a wave doubles the cell. The softest mode there has 83% of its kinetic energy on Zn and 16% on Ti, and moves the atoms mostly across the wavevector. Zn moves furthest.", "The forces are those of its calculated antiferromagnetic order at 0 K.", "The remaining notes are on the crystal's structure and ground state.", "The magnetic order is undecided, since the lowest states are too close to rank with confidence. DFT often gives a metal weak moments that the real one lacks, so this one's may not be real."]}, "run_times": {"this_property": ["r²SCAN single point, 86 runs (spin-polarised): from 99 s (28 atoms, 6×6×6 k-mesh) to 42 min (56 atoms, 108 k-points) on 16 vCPUs, summing to 24 h.", "phonopy, phonon spectrum and thermal properties from given force constants (28 atoms): 3 s on 4 vCPUs (AMD EPYC).", "phonopy, phonon density of states from given force constants (28 atoms): 3 s on 4 vCPUs (AMD EPYC).", "phonopy, phonon dispersion from given force constants (28 atoms): 2 s on 4 vCPUs (AMD EPYC).", "Together these used 378 vCPU-hours."]}}